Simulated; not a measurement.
{"formula": "Ti4PdC2", "space_group": "Cmcm", "property": "orbital make-up of the electronic states", "method": {"name": "r²SCAN, with Löwdin's projections of the states", "program": "our DFT code", "known_error": "In our tests on 61 crystals, our DFT code and VASP agreed within 0.05 eV on a centre and 1 point on a share nine times in ten, but another choice of orbitals often changes a share by 10 to 60% of itself, and typically moves a centre by 0.1 eV, or by 0.3 for an early metal's d and 0.7 for a metal's p."}, "notes": ["Our DFT code projects the states on free atoms' orbitals, made orthogonal by Löwdin's method, and our own script averages over energy, so counts and shares are approximate.", "A shell's centre is the mean energy of the middle 80% of its filled states, over all its element's atoms, and its marks are the means around their 10% and 90% points. Its count includes its share of the bonds, so a formally empty shell has one too.", "Energies are from the Fermi level, and states are counted down to −12 eV, or −17 for Ti 3d and C 2p. A shell may have gaps between its marks, so its centre is a mean and needn't be a level. Weight in a distant band can pull a mark far out, and the centre too.", "Densities of states are of both spins, and are converged to about 5%, except beside narrow peaks and in dips. Those at the Fermi level are averaged over about 0.1 eV, so beside a steep edge they take in its tail.", "The rest of the states lies in shells that aren't named, such as most elements' outer s, or in no orbital, as between the atoms. Most metals' empty p shells aren't projected on, so their neighbours' counts and shares take in part of that weight."], "structure": {"cell": {"a": 3.107, "b": 10.494, "c": 11.19}, "sites": [["Ti", "4a", 0, 0, 0], ["Ti", "4c", 0, 0.4214, 0.25], ["Ti", "8f", 0, 0.2622, 0.6046], ["Pd", "4c", 0, 0.1097, 0.25], ["C", "8f", 0, 0.3652, 0.0593]], "relaxed_in": "r²SCAN", "starting_structure": "a calculated one from the Alexandria database"}, "values": {"filled_shells": {"Ti 3d": {"electrons_per_atom": 2.8, "centre_eV": -2.2, "lower_mark_eV": -5.9, "upper_mark_eV": -0.3}, "Pd 4d": {"electrons_per_atom": 9.1, "centre_eV": -4.11, "lower_mark_eV": -4.9, "upper_mark_eV": -3.0}, "C 2p": {"electrons_per_atom": 3.4, "centre_eV": -3.2, "lower_mark_eV": -4.9, "upper_mark_eV": -2.0}}, "states_at_the_fermi_level_per_eV_per_atom": 0.51, "mean_states_per_eV_per_atom_in_ranges_from_the_fermi_level": {"−1.5 to 0 eV": 0.59, "−0.3 to 0 eV": 0.58, "0 to 0.3 eV": 0.58, "0 to 1.5 eV": 0.6}, "shares_at_the_fermi_level_percent": {"Ti 3d": 77, "Pd 4d": 6, "C 2p": 4, "the rest": 12}, "states_at_the_fermi_level_per_eV_per_atom_of_its_element": {"Ti 3d": 0.69, "Pd 4d": 0.22, "C 2p": 0.077}}, "ground_state": {"method": "r²SCAN", "program": "our DFT code", "energy_above_hull_meV_per_atom": 52, "magnetic_order": "none"}, "notes_on_the_results": {"notes": ["Within 1.5 eV of the Fermi level the density of states, per eV and atom and averaged over about 0.1 eV, is highest (1.00) at −0.70 eV. It stays above half of that from −1.03 to +0.78 eV. Within 1.5 eV of the Fermi level it is lowest (0.14) at the lower end of that range."]}, "run_times": {"this_property": ["Our DFT code, r²SCAN single point with density of states (14 atoms, 576 k-points, 2,904-point k-mesh for the density of states): 58 s on 16 vCPUs (AMD EPYC)."]}}